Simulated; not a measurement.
{"formula": "LaGdSi2I2", "space_group": "P3m1", "property": "magnetic ground state among collinear orders", "method": {"name": "r²SCAN+rVV10", "program": "dft", "known_error": "On compounds whose moments are Gd's in our tests, it told rightly whether a magnet has a net moment or is an antiferromagnet in 74 of 88, and gave a net moment to 14 of the 68 antiferromagnets. Its competing phases and elements may have used any of our builds. Put on one zero, their energies agreed within 0.13 meV per atom in nine of ten, but about one magnetic run in fifty ended in another state."}, "notes": ["The moments are spins alone, and a site's is that within a sphere whose radius is about 0.4 of its atom's shortest bond.", "The values with spin–orbit coupling rest on a further run, with no atom moved and the spins started along c. All the others leave it out.", "Without a U, r²SCAN+rVV10 can turn an insulating oxide or halide with moments into a metal."], "caution": "Some of these results are doubtful; see the notes after them.", "structure": {"cell": {"a": 4.162, "c": 11.647}, "sites": [["La", "1a", 0, 0, 0], ["Gd", "1a", 0, 0, 0.3405], ["Si", "1b", "1/3", "2/3", 0.1705], ["Si", "1c", "2/3", "1/3", 0.1841], ["I", "1b", "1/3", "2/3", 0.5161], ["I", "1c", "2/3", "1/3", 0.8105]], "relaxed_in": "r²SCAN+rVV10", "starting_structure": "a calculated one from the Open Quantum Materials Database"}, "values": {"magnetic_order": "antiferromagnetic", "kind_of_order_is_decided_in_this_method": false, "net_moment_μB_per_formula_unit": 0.0, "site_moments_μB": {"Gd": [7.07, -7.07]}, "with_spin_orbit": {"sizes_of_spin_moments_μB": {"Gd": 7.05}}, "without_it_on_the_same_k_points": {"sizes_of_spin_moments_μB": {"Gd": 7.08}}, "list_of_orders": [{"order": "the ground state's order (spins opposed in 2/3 of the Gd–Gd pairs at 4.16 Å, 1/3 at 7.20 Å and all at 11.66 Å)", "energy_meV_per_magnetic_atom": -2.8}, {"order": "spins opposed in 2/3 of the Gd–Gd pairs at 4.16 Å, 2/3 at 7.20 Å and all at 11.66 Å", "energy_meV_per_magnetic_atom": -0.8}, {"order": "spins opposed in none of the Gd–Gd pairs at 4.16 Å, none at 7.20 Å and all at 11.66 Å", "energy_meV_per_magnetic_atom": 0.0}, {"order": "parallel spins", "energy_meV_per_magnetic_atom": 0}]}, "ground_state": {"method": "r²SCAN+rVV10", "program": "dft", "energy_above_hull_meV_per_atom": 9}, "notes_on_the_results": {"notes": ["By their coarse meshes of k-points, the list's energies can be several meV off.", "The crystal's relaxation moved far from the starting structure.", "The magnetic order is undecided, since the lowest states are too close to rank with confidence. One of them has a net moment of 7.0 μB per formula unit, and the values are for another. Spins are opposed in 2/3 of the Gd–Gd pairs at 4.16 Å.", "This is the lowest state found from eight collinear starts. The list's distances and energies, per Gd, are from rougher runs with fewer k-points, on the structure relaxed from parallel spins. With the two compared states relaxed and with the full k-points, this state lies 2.9 meV per Gd below parallel spins. The list leaves out further states, from +5.5 up.", "r²SCAN+rVV10 can choose the wrong magnetic order in a metal."]}}